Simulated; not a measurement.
{"formula": "Mg2HgZn2Se5", "space_group": "I-4m2", "property": "surface energy and band edges", "of": {"face": "(1 1 10)", "termination": "Mg2HgZn2Se5, with Mg2HgZn2Se5 at 2.07 Å beneath it as cut"}, "method": {"name": "r²SCAN+rVV10 on a slab, with HSE06 for the band edges that are marked so", "program": "dft", "known_error": "In our tests on ten faces, ionisation energies were on average 0.4 eV off in HSE06 and 0.8 in r²SCAN, and up to 1.1 and 1.7 too low (MgO), and seven faces' affinities 0.3 and 0.4 eV off on average, and up to 0.9 and 1.2; the surface energy is untested."}, "notes": ["The slab is bare and stoichiometric. A learned potential (PET-OMat) chose its cut and starting positions, from which r²SCAN+rVV10 relaxed it, with its middle held. A reconstruction may have been missed.", "The values leave out spin–orbit coupling.", "The remaining notes are on the crystal's structure and ground state.", "The gap in r²SCAN+rVV10 is typically 20 to 30% too narrow, by our tests."], "structure": {"cell": {"a": 4.123, "c": 29.506}, "sites": [["Mg", "4e", 0, 0, 0.1987], ["Hg", "2a", 0, 0, 0], ["Zn", "4e", 0, 0, 0.3985], ["Se", "2c", 0, 0.5, 0.25], ["Se", "4f", 0, 0.5, 0.0562], ["Se", "4f", 0, 0.5, 0.6475]], "relaxed_in": "r²SCAN+rVV10", "starting_structure": "a calculated one, made by putting other elements into a structure from the Materials Project or the Crystallography Open Database and relaxing it with the learned potential PET-OMat", "slab": {"atoms": 80, "thickness_A": 16.6, "surface_cell": {"a": 5.83, "b": 20.74, "gamma": 90.0}}}, "values": {"surface_energy_J_per_m2": 0.52, "ionisation_energy_eV": 5.8, "electron_affinity_eV": 4.4, "ionisation_energy_hse06_eV": 6.1, "electron_affinity_hse06_eV": 4.18, "gap_at_face_eV": 1.41, "tensile_surface_stress_averaged_over_directions_N_per_m": 0.2, "outer_atoms_move_out_from_slab_middle_A": {"Se": 0.16, "Zn": -0.54, "Mg": -0.4, "Hg": -0.46}}, "ground_state": {"method": "r²SCAN+rVV10", "program": "dft", "energy_above_hull_meV_per_atom": 29, "magnetic_order": "none"}, "notes_on_the_results": {"notes": ["The cut breaks 3.3 Mg–Se (2.56 Å), 3.3 Zn–Se (2.46 to 2.47 Å) and 1.7 Hg–Se (2.65 Å) bonds per nm², for the two new faces together."]}, "run_times": {"this_property": ["The learned potential PET-OMat, first guess at the structure, which DFT may not use (10 atoms): 7 s on 4 vCPUs (Intel Xeon).", "The learned potential PET-OMat, screening and relaxations of candidate slabs, 3 runs (at most 128 atoms): from 47 s (1 face) to 5.0 min (14 faces) on 16 vCPUs (AMD EPYC), summing to 7.5 min.", "r²SCAN+rVV10 relaxation in a fixed cell, 3 runs (cell with vacuum, 5 steps): from 25 s (20 atoms, 9 k-points) to 2.3 min (50 atoms, 3 k-points) on 4 vCPUs, summing to 4.5 min.", "r²SCAN+rVV10 single point, 6 runs: from 8 s (10 atoms, 48 k-points) to 97 s (50 atoms, 4 k-points, cell with vacuum) on 4 vCPUs, summing to 4.0 min.", "r²SCAN+rVV10 relaxation in a fixed cell, 3 runs (cell with vacuum): from 16 s (40 atoms, 9 k-points, 4 steps) to 98 s (80 atoms, 4 k-points, 5 steps) on 16 vCPUs (Intel Xeon), summing to 2.9 min.", "r²SCAN+rVV10 single point, 5 runs (cell with vacuum): from 26 s (50 atoms, 3 k-points) to 74 s (80 atoms, 4 k-points) on 16 vCPUs (Intel Xeon), summing to 3.8 min.", "r²SCAN+rVV10 single point (20 atoms, 9 k-points, cell with vacuum): 33 s on 4 vCPUs (Intel Xeon).", "r²SCAN+rVV10 single point with band energies, 3 runs (cell with vacuum): from 1.7 min (40 atoms, 16 k-points, bands at 28 k-points) to 5.6 min (80 atoms, 4 k-points, bands at 13 k-points) on 16 vCPUs (Intel Xeon), summing to 12 min.", "r²SCAN+rVV10 single point with band energies, 2 runs (10 atoms, bands at 1 k-point): 9 s (25 k-points) and 15 s (81 k-points) on 4 vCPUs (Intel Xeon).", "HSE06 single point (10 atoms, 81 k-points): 11 s on 16 vCPUs (AMD EPYC 9R45).", "HSE06 single point, 3 runs (cell with vacuum): from 67 s (20 atoms, 9 k-points) to 4.3 min (50 atoms, 3 k-points) on 16 vCPUs (Intel Xeon), summing to 9.0 min.", "Together these used 10 vCPU-hours.", "These runs were for 3 cuts of its faces together."]}}